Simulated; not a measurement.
{"formula": "La2In", "space_group": "P-6m2", "property": "magnetic ordering temperature, exchange couplings and magnons", "method": {"name": "r²SCAN linear response, with a classical Monte Carlo", "program": "The DFT code and UppASD 6.0.2"}, "notes": ["These values belong to the calculated collinear order, which may well not be the real one, and another order would have others.", "The spins are turned slightly, with all the electrons free to relax, and the energy is mapped on E = −Σ J e·e over pairs of unit vectors, so a positive J favours parallel spins.", "The response is on a k-mesh of 324 points, with 132 empty bands and a smearing of 0.1 eV.", "The model leaves out anisotropy, which can hold a collinear order against a small gain.", "The Curie–Weiss temperature is much rougher than an ordering temperature, and can have the wrong sign where couplings compete.", "A coupling's neighbours are the number of such pairs that an atom of its first site has, on average.", "An element's sites are numbered as they come in the structure."], "caution": "Some of these results are doubtful; see the notes after them.", "values": {"neel_temperature_K": null, "mean_field_temperature_K": null, "curie_weiss_temperature_K": 498, "model_keeps_the_order": false, "magnon_bandwidth_meV": null, "mean_spins_with_what_they_induce_μB": {"La3": 0.77, "La1": 0.47}, "chief_couplings": [{"pair": "La3–La3", "distance_Å": 3.23, "neighbours": 1, "spins": "parallel", "J_meV": 81.4}, {"pair": "La3–La3", "distance_Å": 3.85, "neighbours": 1, "spins": "opposed", "J_meV": 5.8}, {"pair": "La3–La3", "distance_Å": 5.7, "neighbours": 6, "spins": "parallel", "J_meV": 1.3}, {"pair": "La3–La1", "distance_Å": 3.67, "neighbours": 3, "spins": "parallel", "J_meV": 16.5}, {"pair": "La3–La1", "distance_Å": 6.38, "neighbours": 3, "spins": "opposed", "J_meV": -0.8}, {"pair": "La1–La1", "distance_Å": 5.7, "neighbours": 6, "spins": "parallel", "J_meV": -1.8}]}, "structure": {"cell": {"a": 5.703, "c": 7.085}, "sites": [["La", "1a", 0, 0, 0], ["La", "1d", "1/3", "2/3", 0.5], ["La", "2i", "2/3", "1/3", 0.228], ["In", "1b", 0, 0, 0.5], ["In", "1c", "1/3", "2/3", 0]], "relaxed_in": "r²SCAN", "starting_structure": "a calculated one from the Materials Project"}, "ground_state": {"method": "r²SCAN", "program": "dft", "energy_above_hull_meV_per_atom": 7, "magnetic_order": "antiferromagnetic"}, "notes_on_the_results": {"notes": ["With all its spins parallel, the crystal lies 9.4 meV per spin above this order in r²SCAN, which is far more than in the model. So its spins don't follow the model, and none of these values can be relied on.", "No d or f shell in it has a moment of over 0.25 μB, so the model takes the atoms with the largest moments for its spins. Such moments needn't act as rigid spins, so its temperatures may be far off.", "In this calculation it is a metal.", "All of one atom's couplings add up to: La3 +134, La1 +92.5 meV. In such a sum each counts as positive where it favours this order. The model fades them out between 7 and 14 Å, and each sum is of the faded ones, though the chief couplings are given whole. In the model, parallel spins lie 2.8 meV per spin below this order, with the structure held.", "Cooled in UppASD, the model ends in another collinear order, 2.8 meV per spin below this order. That gain is 4.4% of the cooled state's energy. In that state the La3–La3 pairs at 3.85 Å that are opposed in this order have a mean cosine of +1.00, and the La3–La1 pairs at 6.38 Å that are opposed in this order have a mean cosine of +1.00.", "In a classical Monte Carlo (UppASD) the cooled state orders at 214 K, against 501 K in mean field. Since that state isn't the collinear order that was calculated, neither of its temperatures is given as a value. Couplings from small turns may not hold so far from the calculated order, so they suggest only that turning some spins would lower it. Moments this small change their size as they turn, which the model leaves out, so the temperatures may be wrong by a factor of two or more.", "The remaining notes are on the crystal's structure and ground state.", "The crystal's relaxation began in space group P6_3/mmc with 6 atoms in the primitive cell, and didn't keep that symmetry.", "Only some starts reach its moments, and DFT often gives such a metal moments that the real one lacks, so this one's may not be real."]}, "run_times": {"this_property": ["r²SCAN single point (12 atoms, 50 k-points, spin-polarised, light settings): 16 s on 4 vCPUs (AMD EPYC).", "r²SCAN single point with exchange couplings (12 atoms, 324 k-points, spin-polarised): 28 min on 16 vCPUs (AMD EPYC).", "UppASD, classical Heisenberg Monte Carlo temperature scan with the model's ground state (6 spins and 488 couplings per cell, supercells of some thousands of spins): 41 s on 16 vCPUs (AMD EPYC).", "Together these used 7.6 vCPU-hours."]}}